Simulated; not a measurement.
{"formula": "ScRhTe", "space_group": "F-43m", "property": "dielectric response", "method": {"name": "r²SCAN perturbation theory, at 0 K", "program": "our DFT code", "known_error": "In our tests against measurements, in r²SCAN, electronic permittivities over 5, in transition metals' compounds, were typically 16% too high (12 crystals), and static ones from 20 to 40 were 16% off (20, mostly measured at room temperature)."}, "notes": ["In our tests on crystals that have gaps under 1.5 eV and no Pb or Bi, the electronic permittivity was up to 40% off.", "The indices and the reflectance, at normal incidence, hold well below the gap and above the vibrations, and the polarisability is by Clausius and Mossotti's relation.", "The listed frequencies are harmonic, at Γ and transverse, with each degenerate set given once. Stability away from Γ wasn't calculated.", "The static permittivity is for a cell that keeps its shape, so it leaves out any part from a piezoelectric strain.", "The values leave out spin–orbit coupling."], "caution": "Some of these results are doubtful; see the notes after them.", "structure": {"cell": {"a": 6.276}, "sites": [["Sc", "4a", 0, 0, 0], ["Rh", "4c", 0.25, 0.25, 0.25], ["Te", "4b", 0.5, 0.5, 0.5]], "relaxed_in": "r²SCAN", "starting_structure": "a calculated one from the Materials Project"}, "values": {"static_permittivity": 20.3, "electronic_permittivity": 15.1, "ionic_permittivity": 5.18, "refractive_index": 3.88, "principal_refractive_indices": [3.883, 3.883, 3.883], "birefringence": 0.0, "reflectance_below_the_gap": 0.349, "electronic_polarisability_Å3_per_formula_unit": 12.2, "static_permittivity_tensor": [[20.3, 0, 0], [0, 20.3, 0], [0, 0, 20.3]], "electronic_permittivity_tensor": [[15.1, 0, 0], [0, 15.1, 0], [0, 0, 15.1]], "born_charges_e": [{"site": "Sc", "mean": 2.57}, {"site": "Rh", "mean": -3.47}, {"site": "Te", "mean": 0.9}], "infrared_active_frequencies_cm-1": [169, 224], "permittivity_that_each_adds": [2.06, 3.12], "other_optical_frequencies_cm-1": [], "highest_polar_longitudinal_frequency_cm-1": 249}, "ground_state": {"method": "r²SCAN", "program": "our DFT code", "energy_above_hull_meV_per_atom": 0, "magnetic_order": "none"}, "repeats": [{"of": "the dielectric response", "report": ["The electronic permittivity wasn't repeated. In r²SCAN the least direct gap is only 0.84 eV, and under 1 eV VASP's response needs more k-points than we give it time for. The repeat of the ions' part gave nothing.", "The Born charges weren't repeated either, so only the lowest and highest transverse frequencies count as repeated.", "VASP calculated the vibrations at Γ from displacements in r²SCAN, for the crystal as our DFT code relaxed it.", "Optical vibrations at Γ in cm⁻¹, each with the element that has the largest share of its kinetic energy: 168 (×3, 52% Rh), 224 (×3, 83% Sc). In a polar crystal these are the transverse frequencies."], "run_times": {"this_calculation": ["Our DFT code, r²SCAN DFPT Γ-point phonons with their ground state (3 atoms, 7×7×7 k-mesh): 12 s on 4 vCPUs (AMD EPYC)."]}}], "notes_on_the_results": {"notes": ["The k-mesh may be coarse for the vibrations. It wasn't refined further, since a small error in their forces would change the static permittivity by under 4%.", "The least direct gap is only 0.84 eV in r²SCAN, whose gaps are usually too narrow, so the electronic permittivity and the figures that grow with it may be too large. In our tests r²SCAN's ε∞ was 7% above measurement in GaAs, but 29% in Cu₂O, whose band edge has d states.", "Of the 5.18 that the ions add to the mean permittivity, 3.12 comes from the vibration at 224 cm⁻¹ (kinetic energy 83% Sc and 11% Rh) and 2.06 from that at 169 cm⁻¹ (52% Rh and 48% Te). The polar vibrations' mean frequency, weighted by what each adds and taken over inverse squares, is 196 cm⁻¹.", "The lowest optical vibration's kinetic energy is 52% Rh and 48% Te, and the highest one's 83% Sc and 11% Rh.", "The remaining notes are on the crystal's structure and ground state.", "Without spin–orbit coupling, a narrow gap in r²SCAN of a compound of Sb, Te, Hg or Tl can be too wide as well as too narrow."]}, "run_times": {"this_property": ["Our DFT code, r²SCAN DFPT Γ-point phonons, permittivity and Born charges with their ground state (3 atoms, 7×7×7 k-mesh, further k-points of its own for the field's response): 24 s on 4 vCPUs (AMD EPYC)."]}}